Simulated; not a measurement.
{"formula": "La2B8O15", "space_group": "P2/c", "property": "lattice thermal conductivity", "of": {"temperature_K": 600}, "method": {"name": "the phonons' Boltzmann equation with three-phonon, four-phonon and isotope scattering, and wave-like tunnelling between branches, on forces from r²SCAN", "program": "The DFT code, phono3py 4.13 and FourPhonon 1.3, with our own scripts for the force constants", "known_error": "In our test of r²SCAN near 300 K on 44 crystals that are bonded in three dimensions, it lay typically 13% above single crystals' measured values and 50% above polycrystals', and one in ten was off by a factor of 2."}, "notes": ["The crystal is taken as perfectly ordered, and any mixing of its elements on one kind of site, as in a solid solution, would usually lower the conductivity, and greatly if their masses differ widely.", "The conductivity is a mean over directions, for the perfect lattice as it is at 0 K, whether or not that survives to this temperature.", "The force constants were fitted to the forces in 70 randomly displaced supercells, with Born charges found by perturbation theory with r²SCAN.", "The strongest bonds set the cubic forces' share, which says little of a loosely held atom.", "The carriers' medians are weighted by the heat that each mode carries, and that of the free path needn't be the product of the other two. These medians follow whichever modes still carry the heat, so more scattering can raise them.", "Branches are counted from the lowest at each wavevector.", "The phonons' mesh has 81 wavevectors, and a listed mode's share of the heat is that of all its equivalent wavevectors together. The modes nearest Γ also stand for the longer waves that the mesh misses, so their shares, and those of the lowest frequencies, depend on the mesh.", "Tunnelling between branches is in the conductivity, and is left out of the shares of the heat and of the medians.", "Wavevectors q are in the reciprocal axes of the conventional cell.", "The remaining notes are on the crystal's structure and ground state.", "The gap in r²SCAN is typically 20 to 30% too narrow, by our tests."], "values": {"conductivity_W_per_m_K": 3.9, "conductivity_by_axis_W_per_m_K": {"a": 3.5, "b": 4.2, "c": 4.3}, "principal_conductivities_W_per_m_K": [3.0, 4.2, 4.4], "isotopically_pure_conductivity_W_per_m_K": 3.9, "conductivity_in_100_nm_grains_W_per_m_K": 3.5, "conductivity_by_axis_within_one_100_nm_grain_W_per_m_K": {"a": 3.3, "b": 3.8, "c": 3.9}, "frequency_below_which_heat_is_carried_in_100_nm_grains_cm-1": {"50%": 171, "90%": 671}, "percent_of_heat_by_the_lowest_three_branches_in_100_nm_grains": 31, "lattice_thermal_diffusivity_mm2_per_s": 1.0, "isochoric_heat_capacity_MJ_per_m3_K": 3.84, "heat_carriers": {"median_free_path_nm": 3.6, "median_speed_km_per_s": 2.6, "median_lifetime_ps": 1.8, "percent_of_heat_capacity_that_carries_half_the_heat": 1.7}, "frequency_below_which_heat_is_carried_cm-1": {"50%": 118, "90%": 643}, "percent_of_heat_by_frequency_cm-1": {"0 to 100": 46, "100 to 200": 14, "200 to 300": 9, "300 to 400": 8, "400 to 500": 5, "500 to 600": 5, "600 to 700": 5, "700 to 800": 2, "over 800": 5}, "percent_of_heat_by_branch": {"1": 19, "2": 17, "3": 2, "4": 5, "5": 1, "6": 3, "7 to 150": 53}, "modes_that_carry_the_most_heat": [{"branch": 4, "at": "q = (0, 0, 1/3)", "equivalent_wavevectors": 2, "frequency_cm-1": 79, "speed_km_per_s": 5.8, "lifetime_ps": 8.0, "percent_of_heat": 4.6}, {"branch": 2, "at": "q = (0, 1/9, 0)", "equivalent_wavevectors": 2, "frequency_cm-1": 48, "speed_km_per_s": 5.0, "lifetime_ps": 12, "percent_of_heat": 4.0}, {"branch": 2, "at": "q = (0, 0, 1/3)", "equivalent_wavevectors": 2, "frequency_cm-1": 54, "speed_km_per_s": 4.8, "lifetime_ps": 9.7, "percent_of_heat": 3.9}, {"branch": 1, "at": "q = (0, 0, 1/3)", "equivalent_wavevectors": 2, "frequency_cm-1": 44, "speed_km_per_s": 4.0, "lifetime_ps": 13, "percent_of_heat": 3.7}, {"branch": 1, "at": "q = (0, 1/9, 0)", "equivalent_wavevectors": 2, "frequency_cm-1": 37, "speed_km_per_s": 3.9, "lifetime_ps": 17, "percent_of_heat": 3.4}, {"branch": 1, "at": "q = (1/3, 1/9, −1/3)", "equivalent_wavevectors": 4, "frequency_cm-1": 66, "speed_km_per_s": 3.3, "lifetime_ps": 9.1, "percent_of_heat": 3.1}, {"branch": 2, "at": "q = (1/3, 0, −1/3)", "equivalent_wavevectors": 2, "frequency_cm-1": 62, "speed_km_per_s": 3.9, "lifetime_ps": 8.9, "percent_of_heat": 2.9}, {"branch": 1, "at": "q = (0, 1/9, 1/3)", "equivalent_wavevectors": 4, "frequency_cm-1": 63, "speed_km_per_s": 3.5, "lifetime_ps": 8.1, "percent_of_heat": 2.9}], "heat_capacity_weighted_anharmonic_linewidth_percent_of_frequency": 2.3, "cubic_forces_at_classical_thermal_displacements_percent_of_harmonic": 15, "four_phonon_percent_of_heat_carrying_phonons_scattering": 9, "tunnelling_percent_of_conductivity": 35}, "structure": {"cell": {"a": 9.203, "b": 4.221, "c": 12.517, "beta": 116.62}, "sites": [["La", "4g", 0.1444, 0.2339, 0.4475], ["B", "4g", 0.1072, 0.2862, 0.7043], ["B", "4g", 0.2838, 0.2305, 0.2345], ["B", "4g", 0.4048, 0.2823, 0.8733], ["B", "4g", 0.4157, 0.2081, 0.087], ["O", "2e", 0, 0.8467, 0.25], ["O", "4g", 0.0295, 0.2412, 0.5792], ["O", "4g", 0.1418, 0.3788, 0.2355], ["O", "4g", 0.2755, 0.1185, 0.7644], ["O", "4g", 0.2889, 0.2734, 0.123], ["O", "4g", 0.3407, 0.3085, 0.9607], ["O", "4g", 0.4266, 0.3777, 0.3388], ["O", "4g", 0.4454, 0.1277, 0.5916]], "relaxed_in": "r²SCAN", "starting_structure": "a calculated one from the Materials Project"}, "ground_state": {"method": "r²SCAN", "program": "dft", "energy_above_hull_meV_per_atom": 10, "magnetic_order": "none"}, "notes_on_the_results": {"notes": ["The direction of the lowest principal value lies 11° from the normal to b and c.", "The conductivity would be 9% higher without four-phonon scattering, and unchanged in the relaxation-time approximation.", "Our own correction for the longest sound waves, which phono3py's mesh samples poorly, gives 10% of the conductivity.", "The grains' walls are taken to scatter every phonon. The conductivity in grains includes 1.4 W/(m K) of tunnelling, which was calculated again with the walls' scattering added to the modes' widths. The values by axis within one grain include tunnelling.", "Tunnelling isn't calculated again for the mean values without four-phonon scattering and with one isotope of each element, but is held at 1.4 W/(m K).", "By the fitted force constants, the lowest optical mode at Γ is 80 cm⁻¹, moving the atoms mostly along b, with 91% of its kinetic energy on La; and the lowest mode of the waves that double the cell, at q = (0, 0, 1/2), is 61 cm⁻¹, moving the atoms mostly along b, with 72% of its kinetic energy on La and 20% on O. A mode can be low because its atoms are heavy, so these shares needn't show which atom is held most loosely.", "A separate calculation of its harmonic spectrum, by frozen waves, found no imaginary mode at its own wavevectors."]}, "run_times": {"this_property": ["Drawing of randomly displaced supercells: 12 s on 4 vCPUs (AMD EPYC).", "r²SCAN single point, 74 runs: from 8 s (150 atoms, 2 k-points) to 53 s (250 atoms, 6 k-points) on 16 vCPUs, summing to 23 min.", "r²SCAN DFPT permittivity and Born charges with their ground state (50 atoms, 24 k-points, further k-points of its own for the field's response): 30 s on 16 vCPUs (AMD EPYC).", "phono3py and FourPhonon, phonon Boltzmann transport with three-phonon scattering and randomly sampled four-phonon processes, after a fit of force constants to given forces (50 atoms, 81 three-phonon q-points): 25 min on 16 vCPUs (AMD EPYC).", "Together these used 13 vCPU-hours."]}}